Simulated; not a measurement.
{"material": "amorphous SiO₂/largely crystalline HfO₂ with an oxide layer of W", "family": "dipole layers between amorphous silica and largely crystalline hafnia", "design": {"dopant": "W", "codopant": null, "share": 50}, "added_cations_1e14_per_cm2": {"W": 7.26}, "method": "Learned potentials made this structure. NEP89 quenched the two films, and PET-MAD relaxed them, and then, with every mass set to 25 u, melted the middle of the stack at 5000 K, held it at 3200 K for 4.5 ps, cooled it to 1400 K in 9 ps and then to 100 K, and relaxed it. r²SCAN at 500 eV (PAW, Γ point, dipole correction) then relaxed it for up to 12 steps, towards 0.12 eV/Å. Atoms tagged 0 stayed where the potentials put them, and those tagged 2 moved as one body. The undoped stacks' and crystalline oxides' values were calculated beforehand in the DFT code, with the same PAW files. A threshold shift is the vacuum step of a blank, which is the same stack with a layer of HfO₂, less this stack's.", "check_against_measurements": "This method missed its check: for six elements, differences between mean shifts were 0.32 V off, where 0.25 was allowed and predicting no change gives 0.44. That supports a large change's direction, and not its size. The other quantities are unchecked. No measured shift was compared for W.", "limits": "There is no silicon channel, gate metal or fixed charge, and the layer was put at the interface by hand. The potentials have no explicit long-range electrostatics. PET-MAD's energies favour large dipoles more than r²SCAN's do, so it probably exaggerates differences between layers. The slab's free faces can set its gap. The melt's height is fixed by an assumed volume for each oxide, which the added thickness mostly repeats.", "note": "This is one small glass. Its step scatters from glass to glass by 0.6 to 1.2 V, depending on the layer, so only the mean of many is a prediction. A state's shares are as the DFT code divides it among the atoms, and another division would give other shares.", "zero_of_the_shifts": "The blank only adds HfO₂ to HfO₂, which should shift nothing, yet its vacuum step lies 0.26 ± 0.05 V from that of the stack with no layer, for an unknown cause. So the zero of these shifts is unsure by about that much, and those from the blank were mostly more negative than the measured ones. This layer's mean shift is negative from the blank and positive from the stack with no layer, so the calculation doesn't show which way it moves a threshold.", "threshold_shift_of_all_cells_V": {"mean": -0.239, "standard_error": 0.08, "cells": 127, "mean_from_the_stack_with_no_layer": 0.022}, "r2SCAN": {"vacuum_step_hafnia_less_silica_eV": -0.793, "slab_gap_eV": 2.005, "highest_filled_state_shares": {"O": 0.95, "Si": 0.0, "Hf": 0.05, "W": 0.0}, "lowest_empty_state_shares": {"O": 0.41, "Si": 0.0, "Hf": 0.06, "W": 0.53}, "threshold_shift_V": -1.036, "largest_force_left_eV_per_angstrom": 0.113, "dopants": {"W": {"effective_coordination_number": 4.49, "oxygen_bond_angstrom": 1.832, "share_of_its_oxygens_on_Si": 0.11, "share_of_its_oxygens_on_Hf": 0.72}}, "Si_O_Si_bridges": 45, "oxygens_on_one_Si": 6, "O_O_bonds": 0}, "structure_from_the_learned_potentials": {"cell_angstrom": [10.5, 10.5, 31.0], "elements": "O O Si O O Si O O O O Si Si O Si O O Si Si Si O Si O O O Si Si O O O O Si Si O O O O Si O O O O O Si O Si Si O Si O O O O Si O O O O O O O O Si O Si Si Si O O Si O O O O O Hf O O O O O O Hf Hf Hf Hf O Hf Hf O O O O O O O Hf O Hf O O O O O O Hf O Hf Hf O O Hf O Hf O O O O O Hf Hf Hf O O Hf O O O Hf O O O Hf Hf O O Hf O O O O Hf Hf O O O O O O O O O W O O O O O O O W O O O O O O O W O O W W W O W W", "tags": "10011100110111100111001010010100011010000001010000110001011001111111010121122121211112211111222221211221122211222122111111112222111221221211222211111111111111111111111111111111", "positions_angstrom": [[8.94, 7.155, 11.807], [4.109, 6.675, 7.609], [1.584, 4.051, 8.132], [9.523, 9.691, 12.025], [7.028, 5.466, 11.368], [1.808, 3.977, 11.25], [2.352, 7.379, 5.855], [8.678, 5.124, 7.749], [3.048, 3.006, 11.602], [8.855, 3.671, 9.879], [1.629, 8.667, 6.576], [7.582, 6.502, 12.466], [0.203, 7.935, 13.519], [1.809, 9.013, 9.717], [7.197, 0.332, 12.563], [1.655, 8.47, 8.202], [7.398, 9.168, 8.665], [5.0, 8.22, 13.389], [8.294, 0.039, 11.429], [7.851, 2.502, 15.058], [3.836, 0.393, 6.434], [2.869, 3.189, 7.664], [3.691, 7.352, 12.959], [0.127, 3.354, 7.968], [3.553, 5.796, 12.559], [7.943, 5.652, 6.385], [7.91, 9.407, 5.565], [0.841, 8.266, 10.818], [6.96, 10.434, 7.745], [3.464, 9.06, 9.915], [5.672, 6.67, 8.028], [6.789, 10.482, 6.124], [5.194, 10.15, 5.884], [1.792, 0.188, 9.652], [4.88, 9.713, 12.783], [5.534, 3.272, 6.79], [10.162, 8.227, 11.981], [0.074, 8.82, 6.088], [6.182, 8.06, 8.724], [6.534, 6.389, 6.697], [7.602, 4.289, 5.513], [2.514, 9.981, 6.182], [3.943, 3.288, 6.434], [4.342, 1.034, 10.515], [9.007, 8.393, 6.291], [5.761, 0.487, 13.306], [3.984, 0.674, 8.039], [2.973, 6.073, 6.603], [8.116, 2.613, 7.415], [3.692, 1.853, 5.68], [0.417, 3.221, 11.542], [1.81, 4.395, 9.701], [9.042, 3.619, 8.263], [3.614, 4.779, 5.78], [7.008, 1.477, 5.48], [4.42, 5.623, 11.202], [8.846, 6.849, 5.738], [2.044, 5.299, 12.198], [8.672, 3.447, 12.664], [8.65, 8.45, 7.889], [5.913, 5.393, 8.996], [3.463, 0.179, 9.501], [8.967, 1.424, 10.979], [9.348, 2.956, 11.253], [4.504, 2.356, 11.409], [5.739, 4.961, 10.545], [2.13, 3.014, 15.767], [5.549, 3.358, 10.672], [7.038, 2.917, 6.249], [7.713, 9.717, 10.146], [1.665, 5.462, 7.354], [5.101, 1.89, 12.833], [0.523, 6.024, 25.514], [5.798, 2.374, 18.475], [8.316, 4.443, 20.879], [8.164, 7.765, 23.505], [5.443, 0.77, 23.7], [10.321, 4.218, 20.071], [8.208, 2.514, 25.46], [9.322, 9.634, 21.838], [0.518, 2.524, 25.519], [2.896, 7.76, 21.337], [0.352, 9.717, 20.358], [7.521, 6.345, 17.323], [7.419, 2.775, 17.226], [0.516, 9.527, 25.52], [6.916, 4.265, 25.087], [8.374, 7.661, 21.331], [8.922, 2.473, 21.57], [6.149, 0.895, 20.696], [4.184, 9.714, 21.654], [6.796, 9.234, 21.754], [8.164, 4.263, 23.502], [8.208, 9.51, 25.466], [5.443, 4.27, 23.697], [1.666, 7.775, 25.091], [0.193, 0.772, 23.703], [2.718, 0.793, 21.437], [2.913, 7.781, 23.504], [9.231, 7.07, 15.975], [5.656, 9.972, 18.606], [8.163, 0.762, 23.507], [5.443, 7.773, 23.699], [2.359, 9.041, 19.587], [10.133, 2.35, 19.383], [0.191, 7.775, 23.704], [4.328, 2.52, 23.986], [6.914, 7.765, 25.09], [8.2, 3.164, 19.085], [9.713, 2.417, 17.22], [1.664, 0.775, 25.094], [8.213, 6.009, 25.46], [9.579, 2.519, 23.989], [4.094, 2.296, 21.841], [5.767, 2.518, 25.514], [2.959, 9.526, 25.465], [8.693, 5.977, 18.952], [1.408, 2.723, 18.406], [0.257, 6.093, 19.23], [5.28, 5.602, 20.292], [5.408, 9.657, 16.353], [8.898, 0.361, 19.564], [0.862, 1.243, 20.72], [7.97, 0.711, 21.474], [2.914, 4.273, 23.501], [2.964, 6.025, 25.455], [2.961, 2.528, 25.463], [9.581, 6.019, 23.988], [1.627, 9.462, 21.861], [9.391, 9.133, 17.435], [10.0, 7.94, 20.024], [9.577, 9.522, 23.992], [6.912, 0.765, 25.092], [6.236, 3.763, 20.799], [5.77, 6.018, 25.511], [4.331, 6.022, 23.983], [7.019, 6.159, 21.134], [0.193, 4.27, 23.703], [7.405, 8.587, 19.602], [7.972, 5.66, 13.816], [1.668, 4.272, 25.089], [4.326, 9.522, 23.99], [5.766, 9.518, 25.518], [2.914, 0.779, 23.508], [1.72, 6.493, 20.517], [9.415, 5.996, 21.825], [4.969, 8.352, 14.997], [4.138, 6.194, 21.867], [1.294, 7.485, 17.882], [3.507, 9.573, 17.062], [6.41, 7.559, 12.853], [8.607, 3.987, 14.476], [3.963, 4.072, 19.655], [6.029, 5.821, 18.459], [4.764, 7.819, 20.09], [0.645, 5.09, 17.412], [3.654, 1.187, 19.672], [0.767, 10.436, 18.342], [10.278, 3.954, 14.978], [1.883, 9.152, 17.743], [1.056, 9.222, 15.933], [7.427, 0.641, 17.162], [4.175, 4.92, 13.809], [6.967, 8.454, 17.019], [8.873, 9.608, 14.813], [5.776, 0.441, 14.922], [5.992, 6.09, 15.778], [10.054, 8.45, 15.206], [3.488, 5.353, 16.706], [5.589, 3.416, 16.179], [0.828, 3.399, 16.835], [4.855, 2.567, 19.989], [7.95, 9.722, 18.15], [8.049, 4.599, 16.359], [5.61, 9.438, 20.354], [4.723, 4.88, 15.624]]}, "structure_after_r2SCAN": {"cell_angstrom": [10.5, 10.5, 31.0], "elements": "O O Si O O Si O O O O Si Si O Si O O Si Si Si O Si O O O Si Si O O O O Si Si O O O O Si O O O O O Si O Si Si O Si O O O O Si O O O O O O O O Si O Si Si Si O O Si O O O O O Hf O O O O O O Hf Hf Hf Hf O Hf Hf O O O O O O O Hf O Hf O O O O O O Hf O Hf Hf O O Hf O Hf O O O O O Hf Hf Hf O O Hf O O O Hf O O O Hf Hf O O Hf O O O O Hf Hf O O O O O O O O O W O O O O O O O W O O O O O O O W O O W W W O W W", "tags": "10011100110111100111001010010100011010000001010000110001011001111111010121122121211112211111222221211221122211222122111111112222111221221211222211111111111111111111111111111111", "positions_angstrom": [[9.07, 7.107, 11.665], [4.109, 6.675, 7.609], [1.584, 4.051, 8.132], [9.657, 9.628, 11.924], [7.13, 5.405, 11.315], [1.916, 3.968, 11.225], [2.352, 7.379, 5.855], [8.678, 5.124, 7.749], [3.149, 2.976, 11.538], [8.89, 3.656, 9.869], [1.629, 8.667, 6.576], [7.738, 6.456, 12.362], [0.399, 7.865, 13.382], [1.904, 8.988, 9.698], [7.389, 0.394, 12.486], [1.655, 8.47, 8.202], [7.398, 9.168, 8.665], [5.183, 8.2, 13.284], [8.451, 0.019, 11.351], [8.177, 2.452, 14.923], [3.836, 0.393, 6.434], [2.869, 3.189, 7.664], [3.838, 7.369, 12.877], [0.127, 3.354, 7.968], [3.666, 5.801, 12.528], [7.943, 5.652, 6.385], [7.91, 9.407, 5.565], [0.978, 8.181, 10.762], [6.96, 10.434, 7.745], [3.558, 9.026, 9.853], [5.672, 6.67, 8.028], [6.789, 10.482, 6.124], [5.194, 10.15, 5.884], [1.876, 0.159, 9.705], [5.091, 9.702, 12.694], [5.534, 3.272, 6.79], [10.289, 8.162, 11.885], [0.074, 8.82, 6.088], [6.182, 8.06, 8.724], [6.534, 6.389, 6.697], [7.602, 4.289, 5.513], [2.514, 9.981, 6.182], [3.943, 3.288, 6.434], [4.456, 0.988, 10.494], [9.007, 8.393, 6.291], [5.947, 0.492, 13.213], [3.984, 0.674, 8.039], [2.973, 6.073, 6.603], [8.116, 2.613, 7.415], [3.692, 1.853, 5.68], [0.536, 3.186, 11.488], [1.862, 4.418, 9.686], [9.042, 3.619, 8.263], [3.614, 4.779, 5.78], [7.008, 1.477, 5.48], [4.503, 5.583, 11.168], [8.846, 6.849, 5.738], [2.158, 5.278, 12.189], [8.775, 3.388, 12.55], [8.65, 8.45, 7.889], [5.913, 5.393, 8.996], [3.536, 0.154, 9.506], [9.173, 1.361, 10.848], [9.479, 2.9, 11.174], [4.607, 2.326, 11.364], [5.818, 4.922, 10.524], [2.511, 3.123, 15.483], [5.649, 3.319, 10.619], [7.038, 2.917, 6.249], [7.765, 9.698, 10.13], [1.665, 5.462, 7.354], [5.221, 1.873, 12.783], [0.899, 6.065, 25.249], [6.171, 2.365, 18.263], [8.687, 4.454, 20.646], [8.539, 7.806, 23.24], [5.819, 0.811, 23.435], [10.701, 4.246, 19.808], [8.584, 2.554, 25.194], [9.684, 9.672, 21.581], [0.894, 2.565, 25.254], [3.246, 7.802, 21.073], [0.698, 9.745, 20.107], [7.845, 6.362, 17.104], [7.761, 2.757, 17.035], [0.892, 9.567, 25.255], [7.292, 4.305, 24.822], [8.735, 7.679, 21.082], [9.313, 2.496, 21.342], [6.495, 0.909, 20.478], [4.541, 9.743, 21.414], [7.159, 9.266, 21.518], [8.539, 4.303, 23.236], [8.584, 9.551, 25.2], [5.818, 4.31, 23.432], [2.041, 7.816, 24.826], [0.569, 0.813, 23.438], [3.072, 0.809, 21.188], [3.289, 7.822, 23.239], [9.542, 7.042, 15.804], [6.057, 10.01, 18.366], [8.539, 0.802, 23.242], [5.818, 7.814, 23.434], [2.681, 9.089, 19.338], [10.539, 2.394, 19.113], [0.567, 7.815, 23.439], [4.703, 2.561, 23.721], [7.29, 7.806, 24.824], [8.576, 3.156, 18.877], [10.094, 2.448, 16.989], [2.039, 0.815, 24.829], [8.588, 6.05, 25.195], [9.955, 2.56, 23.723], [4.449, 2.338, 21.586], [6.142, 2.559, 25.249], [3.335, 9.567, 25.199], [9.044, 6.001, 18.711], [1.806, 2.781, 18.117], [0.608, 6.129, 18.973], [5.644, 5.606, 20.074], [5.717, 9.63, 16.199], [9.249, 0.36, 19.314], [1.233, 1.266, 20.444], [8.337, 0.752, 21.223], [3.29, 4.313, 23.236], [3.34, 6.066, 25.19], [3.337, 2.568, 25.197], [9.957, 6.059, 23.722], [1.974, 9.5, 21.614], [9.761, 9.103, 17.197], [10.335, 7.975, 19.761], [9.953, 9.562, 23.726], [7.288, 0.806, 24.826], [6.608, 3.778, 20.565], [6.146, 6.059, 25.246], [4.707, 6.062, 23.717], [7.387, 6.174, 20.897], [0.569, 4.31, 23.438], [7.734, 8.605, 19.362], [8.218, 5.646, 13.691], [2.044, 4.313, 24.824], [4.702, 9.563, 23.724], [6.142, 9.558, 25.252], [3.29, 0.82, 23.242], [2.069, 6.545, 20.25], [9.796, 6.028, 21.551], [5.206, 8.312, 14.89], [4.499, 6.25, 21.601], [1.643, 7.517, 17.637], [3.819, 9.671, 16.863], [6.575, 7.519, 12.744], [8.865, 3.968, 14.338], [4.337, 4.085, 19.409], [6.358, 5.895, 18.255], [5.088, 7.885, 19.819], [0.972, 5.133, 17.128], [4.017, 1.199, 19.43], [1.084, 10.487, 18.085], [10.572, 3.936, 14.725], [2.195, 9.2, 17.49], [1.388, 9.262, 15.68], [7.855, 0.646, 16.926], [4.328, 4.946, 13.755], [7.326, 8.456, 16.794], [9.139, 9.589, 14.646], [6.033, 0.452, 14.822], [6.296, 6.065, 15.589], [10.335, 8.457, 15.068], [3.863, 5.35, 16.709], [5.906, 3.403, 15.995], [1.192, 3.45, 16.556], [5.212, 2.576, 19.768], [8.323, 9.725, 17.912], [8.367, 4.584, 16.186], [5.976, 9.462, 20.124], [5.0, 4.872, 15.525]]}, "run_times": ["melt and quench of 2 cells with the learned potential PET-MAD, 64 runs (176 atoms): 2,266 to 5,828 s each on 4 vCPUs (AMD EPYC, Intel Xeon).", "r²SCAN relaxation, 126 runs (176 atoms): 113 to 816 s each on 16 vCPUs (AMD EPYC, Intel Xeon).", "HSE06 single point, 4 runs (176 atoms): 574 to 992 s each on 16 vCPUs (AMD EPYC, Intel Xeon).", "r²SCAN relaxation (176 atoms): 554 s on 16 vCPUs (AMD EPYC)."]}